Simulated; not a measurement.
{"material": "amorphous Cu₇₅Y₂₅", "nominal_atomic_percent": {"Cu": 75.0, "Y": 25.0}, "how_its_cells_were_made": "The learned potential PET-MAD-S 1.6 cooled 6 melts of about 100 atoms (starting temperature 1600 to 1700 K) at 12 to 13 K/ps, with its pressure corrected to DFT's, to 45% of their starting temperature, and then to 300 K in a few ps. VASP, in r²SCAN at one k-point, without spin, then relaxed each glass's atoms and volume at 0 K. So fast a quench leaves more disorder than a real glass has, and the composition may really crystallise or unmix.", "cells": 6, "density": {"method": "The volume that VASP's r²SCAN gave after the learned potential's quench.", "known_error": "Against 31 measured amorphous metals it was 3% high on average, and its root-mean-square error in a change was 9%.", "g_per_cm3": 7.16}, "resistivity": {"method": "Calculated by the Kubo–Greenwood formula, in r²SCAN without spin, by our plane-wave PAW DFT code, at 500 eV on a shifted 3×3×3 mesh. The formula's delta function is broadened to a half-width of 0.1 eV at 1/e of its height. The cells' conductivities are averaged over the axes and then over the cells. The structure is VASP's relaxed one, with no thermal motion, so the temperature enters only by the Fermi function. Spin–orbit coupling, localisation beyond the cell, and a real sample's impurities, voids and surfaces are left out.", "known_error": "It narrowly missed our bar on 93 measured amorphous metals with under 40% of Mn, Fe and Co. It was about 10% low on average, and the root-mean-square error of the logarithm was 26% (32% among films), against 53% for one constant. By a split made afterwards, the 71 that are based on transition metals give 21% against 28%, with 83% of clearly different pairs in the right order, where our bar is 85%. All ten that measure over 300 µΩ cm came out at 0.4 to 0.7 of that. Only one of the 93 held nitrogen, and none was a boride or phosphide of an early transition metal.", "numerical_tests": "In tests on other cells, a 4×4×4 mesh moved seven resistivities by −2 to +7%. In PBEsol, 200 atoms moved three glasses' by about 1%, and raised a better conductor's by 19%. Our own sum on VASP's matrix elements agreed within 3% in three cells, in r²SCAN and PBEsol.", "cautions": ["Some of these results are doubtful; see the notes after them."], "at_300_k_microohm_cm": 115.0, "its_standard_error_over_the_cells": 4.0, "by_cell_microohm_cm": {"1": 117.0, "2": 129.0, "3": 119.0, "4": 116.0, "5": 104.0, "6": 107.0}, "at_other_broadenings_microohm_cm": {"0.05 eV": 125.0, "0.2 eV": 114.0, "0.4 eV": 122.0}, "notes_on_the_results": {"cautions": ["In cells 1, 3, 5 and 6, the program found no broadening at which the conductivity is level at 300 K.", "Among the checked alloys that were calculated at 100 to 200 µΩ cm, one constant did as well as this method (22%), so a small difference from another such alloy may not be real."]}}, "thermal_conductivity": {"method": "The electrons' part is from the same Kubo–Greenwood sums, in r²SCAN without spin, by our plane-wave PAW DFT code. The vibrations' part is by the harmonic theory of Allen and Feldman, in r²SCAN without spin, by our plane-wave PAW DFT code. That relaxed the atoms of cells 1 and 2 again, and found the force constants by perturbation theory, at 500 eV and Γ with the levels smeared by 0.2 eV. They were interpolated to 4×4×4 wavevectors, and the theory's delta function was given a standard deviation of 0.45 to 0.46 meV. The structure is frozen at every temperature. Anharmonicity and the long free paths of sound waves are left out.", "known_error": "It failed our check on 17 totals from laboratories, with a root-mean-square error of the logarithm of 44%, against 42% for a guess from one resistivity for all. Without one paper's three Fe–Sn films, whose values are indirect, those are 27 and 39%. By a split made afterwards, the seven non-magnetic ones, all bulk glasses of Zr or Pd, give 9 and 15%, but are too few to judge by. The electrons' part has the resistivity's error. In five non-magnetic glasses the vibrations' part was 0.4 to 0.8 of what the measured total leaves after the Wiedemann–Franz law. Only room temperature was compared.", "cautions": ["Some of these results are doubtful; see the notes after them."], "total_at_300_k_w_per_m_k": 6.91, "electrons_part_at_300_k_w_per_m_k": 6.29, "their_lorenz_number_v2_per_k2": 2.41e-08, "vibrations_part_at_300_k_w_per_m_k": 0.62, "total_by_temperature_w_per_m_k": {"100 K": 2.64, "150 K": 3.75, "200 K": 4.82, "250 K": 5.87, "300 K": 6.91, "400 K": 8.99, "500 K": 11.1, "600 K": 13.1}, "notes_on_the_results": {"cautions": ["In cell 2, some interpolated modes away from Γ are imaginary, and are left out."]}}, "thermopower": {"method": "The same Kubo–Greenwood sums, in r²SCAN without spin, by our plane-wave PAW DFT code.", "known_error": "It isn't converged in the mesh or the broadening, and halving or doubling that flipped its sign in about a third of 270 alloys. In three papers' nine glasses, eight of them based on Ca or Ga, its sign was right, and its root-mean-square error was 4 µV/K, against 6 for guessing zero. It didn't follow their changes with composition.", "at_300_k_microvolt_per_k": 3.1, "its_standard_error_over_the_cells": 2.0, "at_other_broadenings_microvolt_per_k": {"0.05 eV": 3.3, "0.2 eV": 2.2}}, "density_of_states": {"method": "Our sums over the same levels, in r²SCAN without spin, by our plane-wave PAW DFT code, each broadened by exp(−x²/s²) with s = 0.15 eV, and counting both spins.", "known_error": "It wasn't checked against measurements. A measured Sommerfeld coefficient is larger than the bare one, by the electrons' coupling to vibrations and spins.", "at_the_fermi_level_per_ev_and_atom": 0.49, "bare_sommerfeld_coefficient_mj_per_k2_and_mole_of_atoms": 1.1, "by_depth_below_the_fermi_level_per_ev_and_atom": {"0.5 eV": 0.44, "1 eV": 0.4, "1.5 eV": 0.43, "2 eV": 1.22, "2.5 eV": 3.37, "3 eV": 3.19, "3.5 eV": 3.28, "4 eV": 2.8, "4.5 eV": 1.2, "5 eV": 0.46, "5.5 eV": 0.27, "6 eV": 0.19, "6.5 eV": 0.16, "7 eV": 0.12, "7.5 eV": 0.08, "8 eV": 0.05}}, "thermodynamics": {"method": "Our harmonic sums over the modes of cells 1 and 2, in r²SCAN without spin, by our plane-wave PAW DFT code, at constant volume and with no part for electrons or spins.", "known_error": "They weren't checked against measurements. They leave out anharmonicity, expansion, the glass transition and the configurational entropy.", "heat_capacity_j_per_g_k": {"100 K": 0.254, "150 K": 0.303, "200 K": 0.325, "250 K": 0.336, "300 K": 0.342, "400 K": 0.348, "500 K": 0.351, "600 K": 0.353}, "vibrational_entropy_at_300_k_j_per_k_and_mole_of_atoms": 38.1, "zero_point_energy_mev_per_atom": 25.9}, "run_times": ["r²SCAN ground state and Kubo–Greenwood sums in our DFT code, 6 runs (100 atoms): 332 to 415 s each on 16 vCPUs (AMD EPYC).", "r²SCAN relaxation, perturbation theory and Allen–Feldman sums in our DFT code, 2 runs (100 atoms): 1,030 to 1,189 s each on 16 vCPUs (AMD EPYC)."]}